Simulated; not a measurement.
{"formula": "Ba2IrO4", "space_group": "P4/mmm", "property": "band gap and magnetic moments under pressure", "method": {"name": "r²SCAN, from cells of slightly less and more volume with the shape and atoms relaxed, at 0 K", "program": "dft", "known_error": "In our tests of r²SCAN on nine mostly stiff crystals without moments, the gap's dE/d ln V was on average 1.0 eV from the measured one and its dE/dP 7 meV per GPa, though a soft crystal's error per GPa can be many times that, and those tests say nothing of a magnet's slopes."}, "notes": ["The slopes leave out spin–orbit coupling, which can change them.", "The remaining notes are on the crystal's structure and ground state.", "With spin–orbit coupling a gap in r²SCAN is usually too narrow, so it needn't be nearer the real one than the gap without.", "The magnetic orders were compared without spin–orbit coupling, which is strong on Ir, and can change which is lowest.", "r²SCAN can choose the wrong magnetic order, or give one to a crystal that really has none."], "caution": "The crystal's structure or ground state is in some doubt; see the notes after the results.", "values": {"gap_slope_with_pressure_meV_per_GPa": -21.7, "gap_slope_with_log_volume_eV": 1.36, "least_direct_gap_slope_with_log_volume_eV": 1.22, "log_moment_slope_with_log_volume": 0.09, "hydrostatic_bulk_modulus_GPa": 62.8}, "structure": {"cell": {"a": 6.075, "c": 3.635}, "sites": [["Ba", "2e", 0, 0.5, 0.5], ["Ir", "1a", 0, 0, 0], ["O", "4j", 0.2221, 0.2221, 0]], "relaxed_in": "r²SCAN", "starting_structure": "a calculated one from the Alexandria database"}, "ground_state": {"method": "r²SCAN", "program": "dft", "energy_above_hull_meV_per_atom": 20, "band_gap_eV": 1.04, "band_gap_with_spin_orbit_eV": 0.9, "magnetic_order": "antiferromagnetic"}, "notes_on_the_results": {"notes": ["With 2% less and more volume (steps of 0.02 in ln V), and the shape and atoms relaxed, in the same magnetic order, the pressure changes by +1.31 and −1.20 GPa, which is a bulk modulus of 62.8 GPa. Each 1% of volume changes a by 0.33% and c by 0.34%.", "The r²SCAN gap changes by −28 meV when squeezed and by +27 meV when stretched, so dE/d ln V is 1.36 eV and dE/dP is −21.7 meV per GPa.", "The least direct gap changes by −25 meV when squeezed and by +24 meV when stretched, so its dE/d ln V is 1.22 eV and its dE/dP is −19.5 meV per GPa.", "The integral of the spin density's size, which is 0.44 μB per atom, changes by −0.18% when squeezed and by +0.17% when stretched, so d ln m/d ln V is 0.09.", "The remaining notes are on the crystal's structure and ground state.", "Another structure of this formula, one built by analogy with a form of Sr₂IrO₄, in space group I4_1/acd, lies 8 meV per atom below the crystal.", "Another structure of this formula, one from the Materials Project in space group I4/mmm, lies 6 meV per atom below the crystal.", "Without a U, the gap in r²SCAN of a compound with moments on an open d shell can be several times too narrow."]}, "run_times": {"this_property": ["r²SCAN relaxation in a fixed cell, 5 runs (14 atoms, 150 k-points, spin-polarised): from 8 s (2 steps) to 15 s (3 steps) on 16 vCPUs (AMD EPYC), summing to 63 s.", "r²SCAN single point with band energies, 3 runs (14 atoms, 150 k-points, bands at 16 k-points, spin-polarised): 7 to 12 s each on 16 vCPUs (AMD EPYC), summing to 30 s.", "Together these used 25 vCPU-minutes."]}}